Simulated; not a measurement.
{"formula": "GeS", "space_group": "P2_1/m", "property": "point defect", "of": {"defect": "S vacancy"}, "method": {"name": "DD-RSH-CAM supercell at one k-point, with the atoms held where r²SCAN+rVV10 left them after a search in PBEsol, and corrected for its size", "program": "VASP 6.6.1, with our DFT code for the band gap and the permittivities, and pydefect 0.10.1 for the correction", "known_error": "Seven anion vacancies' levels were 0.2 eV from measured ones on average."}, "notes": ["Charges from +2 to −2 were calculated, in a supercell of 48 atoms whose images lie 10.6 Å apart. There, at one mean-value k-point, away from Γ, VASP relaxed 14 defect structures with PBEsol, and then, with r²SCAN+rVV10, the best at each charge that the defect held. A relaxation stops, often at its first step in the second functional, once it is predicted to gain under 4 meV more in the first or 8 meV in the second, and that gain is counted. One that runs out of steps may have up to 50 meV left. The size correction (after Kumagai and Oba) uses a static permittivity of 10 to 40 by axis."], "caution": "Some of these results are doubtful; see the notes after them.", "values": {"host_band_gap_eV": 0.39, "stable_charges": [0], "further_charges_may_be_stable": true, "transition_levels": []}, "structure": {"cell": {"a": 4.495, "b": 3.636, "c": 5.639, "beta": 110.66}, "sites": [["Ge", "2e", 0.2421, 0.25, 0.389], ["S", "2e", 0.1326, 0.25, 0.7771]], "relaxed_in": "r²SCAN+rVV10", "starting_structure": "a calculated one from the Alexandria database"}, "ground_state": {"method": "r²SCAN+rVV10", "program": "our DFT code", "energy_above_hull_meV_per_atom": 50, "magnetic_order": "none"}, "notes_on_the_results": {"notes": ["The perfect crystal gains by a distortion that a defect or a carrier set off in another calculation, so it is probably unstable at 0 K, and these numbers are for the undistorted form.", "VASP then ran DD-RSH-CAM on five of the defect's structures and on the perfect cell, with the atoms held. Those are the states that were stable in r²SCAN or might become so, and the hybrid hasn't tested any other charge. The valence-band top is the perfect cell's highest level, moved by r²SCAN's step from its k-point to the true top, and the gap of 0.4 eV is DD-RSH-CAM's by our DFT code. DD-RSH-CAM's share of exact exchange falls from 100% at short range to 8% at long range, which is the inverse of the crystal's electronic permittivity, and is half way between at 0.4 Å.", "The defect is neutral at every Fermi level, with no level found in the gap. No positive state was found to be stable in the gap (though the crossing (+2/0) lies only 0.04 eV inside the valence band). No negative state was found to be stable in the gap (though the crossing (0/−1) lies only 0.39 eV inside the conduction band).", "Counting from the valence-band top, the study from r²SCAN+rVV10's energies, in HSE06's gap of 0.5 eV, has no level in the gap.", "At a charge of 0, its 3 nearest Ge (at first 2.42 Å away) move by up to 0.7 Å inwards.", "The study in r²SCAN has these doubts, which the hybrid hasn't tested. With the Fermi level at the conduction-band bottom, Ge on S's site and a distant vacancy of Ge together cost 0.7 eV less, so there this vacancy may turn into such a pair.", "The remaining notes are on the crystal's structure and ground state.", "Another structure of this formula, a measured one (COD 2107064) in space group Pnma, whose strongest bonds, judged by their lengths, form layers, lies 30 meV per atom below the crystal.", "In r²SCAN+rVV10, a gap as narrow as this crystal's is often half the real one, or less."]}, "run_times": {"this_property": ["Our DFT code, r²SCAN DFPT permittivity and Born charges with their ground state (4 atoms, 420 k-points, further k-points of its own for the field's response): 26 s on 16 vCPUs (AMD EPYC).", "Our DFT code, RPA@r²SCAN dielectric matrix at one q-point with its ground state (4 atoms, 9 k-points, 774 empty bands, 150 eV screening cutoff): 12 s on 4 vCPUs (Intel Xeon).", "Our DFT code, DD-RSH-CAM single point (4 atoms, 180 k-points): 33 s on 16 vCPUs (AMD EPYC).", "Our DFT code, DD-RSH-CAM's screened stand-in single point with band energies, 3 runs (4 atoms, 180 k-points): from 49 s (bands at 5 k-points) to 90 s (bands at 9 k-points) on 16 vCPUs (AMD EPYC), summing to 3.6 min.", "Our DFT code, r²SCAN single point, 2 runs (4 atoms): 4 s (96 k-points) and 8 s (420 k-points) on 4 vCPUs (AMD EPYC).", "Our DFT code, r²SCAN single point with band energies, 4 runs (4 atoms, 270 k-points): from 5 s (bands at 20 k-points) to 10 s (bands at 390 k-points) on 4 vCPUs (AMD EPYC), summing to 29 s.", "Our DFT code, HSE06 single point with band energies, 3 runs (4 atoms, 180 k-points): from 54 s (bands at 5 k-points) to 69 s (bands at 10 k-points) on 16 vCPUs (AMD EPYC), summing to 3.0 min.", "Our DFT code, r²SCAN single point with band energies (4 atoms, 200 k-points, bands at 4 k-points): 6 s on 4 vCPUs (AMD EPYC).", "Our DFT code, r²SCAN DFPT Γ-point phonons, permittivity and Born charges with their ground state (4 atoms, 420 k-points, further k-points of its own for the field's response): 32 s on 16 vCPUs (AMD EPYC).", "pydefect, finite-size charge corrections, 18 runs: 2 to 3 s each on 4 vCPUs, summing to 39 s.", "Its runs, timed or not, include those on the perfect crystal, and the semilocal search for the defect's structures."]}}